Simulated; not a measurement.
{"formula": "ScHf2Zr", "space_group": "R3m", "property": "Bader charges", "method": {"name": "r²SCAN, with Bader's analysis of the density", "program": "our DFT code", "known_error": "In our tests on over 100 crystals, our DFT code's and VASP's mean charges of an element differed by 0.01 e in the median, and by about 0.3 e at most, in perchlorates, where our DFT code's match a calculation with all the electrons."}, "notes": ["Sites are numbered by element in the order of the structure's list, and are given only where an element's atoms differ by 0.05 e or more.", "A Bader charge is not an oxidation state: in a salt it's usually smaller, and in an alloy it also counts how the atoms share the space.", "Our own script averages the atoms' charges, and gives any maximum of the density on a bond between two like atoms of a non-metal or metalloid to those atoms.", "Electrons between the atoms, as in an electride, count as an atom's unless the density has a maximum there.", "The values leave out spin–orbit coupling."], "caution": "Some of these results are doubtful; see the notes after them.", "structure": {"cell": {"a": 3.222, "c": 30.883}, "sites": [["Sc", "3a", 0, 0, 0], ["Hf", "3a", 0, 0, 0.2491], ["Hf", "3a", 0, 0, 0.4179], ["Zr", "3a", 0, 0, 0.8339]], "relaxed_in": "r²SCAN", "starting_structure": "a calculated one from the Alexandria database"}, "values": {"mean_charges_e": {"Sc": null, "Hf": -0.66, "Zr": 0.42}, "charges_of_unlike_sites_e": {"Hf1": -0.69, "Hf2": -0.63}, "mean_basin_volumes_Å3": {"Sc": 14.8, "Hf": 28.1, "Zr": 20.4}, "electrons_outside_the_atoms_per_formula_unit": null}, "ground_state": {"method": "r²SCAN", "program": "our DFT code", "energy_above_hull_meV_per_atom": 74, "magnetic_order": "none"}, "notes_on_the_results": {"notes": ["The density has maxima away from the nuclei, whose 0.16 electrons per formula unit belong to no atom.", "Some are so faint that a small change of the density could remove them. Sc has +1.06 e with them and about +0.92 without, so its charge is not settled."]}, "run_times": {"this_property": ["Our DFT code, r²SCAN single point with Bader charges (4 atoms, 2,646 k-points): 80 s on 4 vCPUs (Intel Xeon)."]}}